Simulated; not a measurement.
{"formula": "LaPd3S4", "space_group": "Pm-3n", "property": "surface energy and work function", "of": {"face": "(1 0 0)", "termination": "half a plane of LaPd2, with PdS4 at 1.69 Å beneath it as cut"}, "method": {"name": "r²SCAN on a slab", "program": "dft", "known_error": "In our r²SCAN tests, work functions were 0.2 eV too low on average and up to 0.7 (37 faces of 16 crystals), and five elements' mean surface energies within 21% of measurement; compounds' are untested."}, "notes": ["The surface stress is rough: in our test on one face of a metal, it went from 0.8 to 1.9 N/m with the mesh and the thickness.", "The cut leaves half of one plane on each side, and a face that ends in a whole plane can have very different values.", "The cut breaks 8.7 La–S (2.93 Å) and 8.7 Pd–S (2.39 Å) bonds per nm², for the two new faces together.", "The slab is bare and stoichiometric. A learned potential (PET-OMat) chose its cut and starting positions, from which r²SCAN relaxed it. A reconstruction may have been missed, and no other thickness was tried."], "caution": "Some of these results are doubtful; see the notes after them.", "structure": {"cell": {"a": 6.767}, "sites": [["La", "2a", 0, 0, 0], ["Pd", "6c", 0.25, 0, 0.5], ["S", "8e", 0.25, 0.25, 0.25]], "relaxed_in": "r²SCAN", "starting_structure": "a calculated one from the Materials Project", "slab": {"atoms": 64, "thickness_A": 13.5, "surface_cell": {"a": 6.77, "b": 13.53, "gamma": 90.0}}}, "values": {"surface_energy_J_per_m2": 0.96, "work_function_eV": 3.59, "tensile_surface_stress_averaged_over_directions_N_per_m": -0.1, "outer_atoms_move_out_from_slab_middle_A": {"La": -0.34, "Pd": -1.23}}, "ground_state": {"method": "r²SCAN", "program": "dft", "energy_above_hull_meV_per_atom": 0, "magnetic_order": "none"}, "notes_on_the_results": {"notes": ["Relaxing forms new Pd–S bonds of 2.41 Å in place of severed ones.", "It moves Pd atoms by up to 2.1 Å, so the values are of a face that has rearranged, and may no longer end as it was cut."]}, "run_times": {"this_property": ["The learned potential PET-OMat, first guess at the structure, which DFT may not use (16 atoms): 10 s on 4 vCPUs (AMD EPYC).", "The learned potential PET-OMat, screening and relaxations of candidate slabs, 3 runs (at most 112 atoms): from 2.0 min (1 face) to 3.4 min (7 faces) on 16 vCPUs (AMD EPYC), summing to 8.0 min.", "r²SCAN relaxation in a fixed cell, 5 runs (cell with vacuum): from 53 s (48 atoms, 24 k-points, 5 steps) to 2.0 min (48 atoms, 24 k-points, 7 steps) on 16 vCPUs (AMD EPYC), summing to 7.6 min.", "r²SCAN single point, 8 runs: from 22 s (16 atoms, 720 k-points) to 90 s (48 atoms, 48 k-points, cell with vacuum) on 16 vCPUs (AMD EPYC), summing to 8.1 min.", "Together these used 6.3 vCPU-hours.", "These runs were for 5 cuts of its faces together."]}}